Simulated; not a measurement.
{"material": "amorphous SiO₂/largely crystalline HfO₂ with an oxide layer of 50% Ag and 50% Sn", "family": "dipole layers between amorphous silica and largely crystalline hafnia", "design": {"dopant": "Ag", "codopant": "Sn", "share": 50}, "added_cations_1e14_per_cm2": {"Ag": 3.63, "Sn": 3.63}, "method": "Learned potentials made this structure. NEP89 quenched the two films, and PET-MAD relaxed them, and then, with every mass set to 25 u, melted the middle of the stack at 5000 K, held it at 3200 K for 4.5 ps, cooled it to 1400 K in 9 ps and then to 100 K, and relaxed it. r²SCAN at 500 eV (PAW, Γ point, dipole correction) then relaxed it for up to 12 steps, towards 0.12 eV/Å. Atoms tagged 0 stayed where the potentials put them, and those tagged 2 moved as one body. The undoped stacks' and crystalline oxides' values were calculated beforehand in the DFT code, with the same PAW files. A threshold shift is the vacuum step of a blank, which is the same stack with a layer of HfO₂, less this stack's.", "check_against_measurements": "This method missed its check: for six elements, differences between mean shifts were 0.32 V off, where 0.25 was allowed and predicting no change gives 0.44. That supports a large change's direction, and not its size. The other quantities are unchecked. No measured shift was compared for Ag. No measured shift was compared for Sn.", "limits": "There is no silicon channel, gate metal or fixed charge, and the layer was put at the interface by hand. The potentials have no explicit long-range electrostatics. PET-MAD's energies favour large dipoles more than r²SCAN's do, so it probably exaggerates differences between layers. The slab's free faces can set its gap. The melt's height is fixed by an assumed volume for each oxide, which the added thickness mostly repeats.", "note": "This is one small glass. Its step scatters from glass to glass by 0.6 to 1.2 V, depending on the layer, so only the mean of many is a prediction. A state's shares are as the DFT code divides it among the atoms, and another division would give other shares.", "zero_of_the_shifts": "The blank only adds HfO₂ to HfO₂, which should shift nothing, yet its vacuum step lies 0.26 ± 0.05 V from that of the stack with no layer, for an unknown cause. So the zero of these shifts is unsure by about that much, and those from the blank were mostly more negative than the measured ones.", "threshold_shift_of_all_cells_V": {"mean": -0.548, "standard_error": 0.089, "cells": 108, "mean_from_the_stack_with_no_layer": -0.274}, "r2SCAN": {"vacuum_step_hafnia_less_silica_eV": -1.535, "slab_gap_eV": 1.793, "highest_filled_state_shares": {"O": 0.48, "Si": 0.02, "Hf": 0.0, "Ag": 0.5, "Sn": 0.0}, "lowest_empty_state_shares": {"O": 0.55, "Si": 0.04, "Hf": 0.06, "Ag": 0.11, "Sn": 0.24}, "threshold_shift_V": -0.37, "largest_force_left_eV_per_angstrom": 0.138, "dopants": {"Ag": {"effective_coordination_number": 2.78, "oxygen_bond_angstrom": 2.229, "share_of_its_oxygens_on_Si": 0.62, "share_of_its_oxygens_on_Hf": 0.46}, "Sn": {"effective_coordination_number": 5.11, "oxygen_bond_angstrom": 2.018, "share_of_its_oxygens_on_Si": 0.47, "share_of_its_oxygens_on_Hf": 0.63}}, "Si_O_Si_bridges": 42, "oxygens_on_one_Si": 12, "O_O_bonds": 0}, "structure_from_the_learned_potentials": {"cell_angstrom": [10.5, 10.5, 29.0], "elements": "O O O O O Si O Si O O O O Si O Si O Si O Si O O O O Si O Si Si Si O Si O O O Si O Si Si O Si Si O O Si O O Si O Si O O O O O O O Si Si O O O O Si O O O O O O Si O O Si O Hf O O O O Hf Hf O O Hf O O Hf O O Hf O Hf O O O O O Hf O Hf O O O O O O O Hf O O O Hf Hf Hf O O Hf O Hf Hf O O O Hf Hf Hf O O O O O O Hf Hf Hf O O Hf O O O O O O Hf O Ag Ag O O Sn O Ag O O Sn O Ag Sn O Sn O O", "tags": "000101110101011001100000000101101110000000101101110011000101111110111101122221211211221121212222121122221221211221121212221111222112111211111212111111111111111111", "positions_angstrom": [[1.98, 3.914, 8.022], [7.871, 2.614, 8.14], [5.545, 5.747, 6.644], [5.265, 8.29, 10.548], [4.013, 0.08, 6.064], [0.15, 0.01, 11.852], [2.954, 7.72, 11.715], [0.945, 5.316, 11.765], [9.98, 6.447, 5.262], [8.178, 2.831, 12.96], [4.756, 4.007, 8.411], [10.24, 1.129, 12.96], [0.583, 4.335, 8.751], [7.293, 9.677, 9.648], [4.06, 8.902, 11.439], [0.914, 9.46, 9.001], [7.845, 2.907, 6.525], [10.246, 4.415, 12.424], [2.046, 0.028, 9.622], [8.814, 4.104, 6.003], [8.344, 1.584, 5.689], [6.611, 7.559, 8.321], [1.002, 4.284, 5.608], [5.262, 9.753, 6.68], [1.362, 9.98, 6.487], [8.335, 0.04, 6.212], [10.143, 5.045, 6.102], [1.741, 7.949, 12.78], [5.351, 8.254, 6.056], [0.651, 5.777, 16.769], [1.052, 9.394, 12.572], [2.798, 0.661, 8.315], [7.796, 5.45, 12.898], [7.924, 0.016, 10.864], [9.83, 5.95, 15.835], [9.176, 7.733, 5.9], [5.084, 4.227, 6.842], [10.095, 8.07, 7.197], [2.203, 3.553, 6.434], [0.196, 9.522, 7.552], [6.27, 3.27, 6.274], [4.989, 9.603, 8.267], [8.996, 1.708, 13.816], [9.394, 0.018, 7.467], [8.509, 1.419, 10.323], [4.003, 4.017, 9.836], [2.123, 1.965, 6.129], [3.987, 5.524, 11.711], [9.282, 9.768, 11.387], [6.838, 0.271, 12.023], [6.756, 10.362, 6.551], [8.835, 9.25, 5.283], [4.914, 6.285, 12.782], [4.53, 9.404, 12.882], [10.26, 2.956, 8.924], [2.582, 0.539, 6.716], [6.294, 7.138, 6.773], [3.25, 9.972, 10.539], [7.734, 7.048, 6.092], [3.586, 5.636, 10.105], [8.387, 3.971, 10.585], [8.618, 4.235, 12.205], [4.979, 4.21, 11.25], [2.477, 5.061, 12.326], [1.052, 0.768, 10.723], [10.331, 5.324, 7.705], [3.066, 2.811, 10.239], [0.794, 5.122, 10.159], [8.738, 2.769, 9.5], [2.389, 3.155, 14.717], [3.7, 4.014, 6.025], [6.029, 8.776, 9.216], [8.002, 0.597, 14.47], [1.811, 7.262, 22.21], [5.308, 0.579, 23.738], [0.06, 0.892, 21.912], [5.307, 3.386, 23.676], [2.351, 8.891, 17.006], [8.811, 2.012, 22.205], [3.539, 2.973, 19.525], [6.886, 5.954, 18.625], [1.808, 0.579, 23.733], [3.501, 6.163, 19.567], [4.031, 6.691, 17.748], [5.312, 8.639, 23.684], [5.312, 7.263, 22.215], [9.68, 2.565, 15.027], [7.182, 5.683, 15.968], [3.561, 9.928, 23.31], [4.742, 3.856, 16.077], [0.062, 9.93, 23.308], [4.822, 4.587, 19.201], [3.56, 0.893, 21.918], [8.811, 5.827, 23.735], [5.306, 5.825, 23.738], [7.064, 8.671, 21.733], [0.921, 10.225, 17.086], [0.06, 6.145, 21.916], [6.842, 8.148, 19.53], [8.751, 7.505, 20.072], [1.809, 5.826, 23.731], [3.56, 6.146, 21.915], [1.807, 3.386, 23.671], [7.06, 6.147, 21.923], [5.406, 2.12, 20.096], [3.554, 3.416, 21.721], [0.058, 4.675, 23.3], [0.239, 9.788, 18.89], [0.06, 8.666, 21.73], [9.088, 4.745, 18.872], [0.09, 3.148, 19.248], [3.556, 4.676, 23.302], [5.309, 2.011, 22.209], [8.793, 2.514, 20.015], [1.75, 2.137, 20.036], [7.062, 9.929, 23.314], [1.901, 7.303, 20.109], [1.809, 2.011, 22.202], [8.54, 6.276, 17.451], [1.814, 8.637, 23.679], [8.809, 3.388, 23.674], [0.055, 3.417, 21.717], [3.898, 2.144, 15.626], [7.92, 9.821, 16.286], [7.342, 4.027, 19.648], [5.21, 7.237, 20.16], [7.058, 3.42, 21.723], [7.06, 0.897, 21.924], [8.812, 8.638, 23.687], [5.953, 9.936, 15.826], [2.112, 1.045, 16.063], [7.058, 4.677, 23.307], [5.997, 1.176, 18.395], [0.138, 8.068, 19.63], [6.699, 3.212, 18.007], [8.815, 0.58, 23.735], [5.45, 5.316, 17.119], [2.252, 4.558, 19.33], [7.873, 8.19, 17.606], [7.76, 0.781, 17.503], [0.594, 4.203, 17.277], [3.569, 8.67, 21.728], [5.03, 1.387, 14.222], [8.812, 7.265, 22.216], [2.071, 5.925, 16.139], [8.079, 3.125, 16.377], [9.57, 7.666, 14.181], [4.989, 6.726, 15.49], [7.261, 8.307, 14.08], [6.452, 6.473, 14.048], [4.151, 1.822, 17.784], [5.559, 2.542, 12.439], [9.945, 9.635, 15.961], [0.127, 6.785, 17.99], [0.905, 2.692, 15.957], [0.616, 6.834, 12.335], [2.644, 2.49, 12.385], [3.212, 7.511, 15.946], [6.042, 9.861, 19.138], [6.106, 10.159, 13.818], [2.214, 7.897, 14.285], [0.231, 1.796, 17.713]]}, "structure_after_r2SCAN": {"cell_angstrom": [10.5, 10.5, 29.0], "elements": "O O O O O Si O Si O O O O Si O Si O Si O Si O O O O Si O Si Si Si O Si O O O Si O Si Si O Si Si O O Si O O Si O Si O O O O O O O Si Si O O O O Si O O O O O O Si O O Si O Hf O O O O Hf Hf O O Hf O O Hf O O Hf O Hf O O O O O Hf O Hf O O O O O O O Hf O O O Hf Hf Hf O O Hf O Hf Hf O O O Hf Hf Hf O O O O O O Hf Hf Hf O O Hf O O O O O O Hf O Ag Ag O O Sn O Ag O O Sn O Ag Sn O Sn O O", "tags": "000101110101011001100000000101101110000000101101110011000101111110111101122221211211221121212222121122221221211221121212221111222112111211111212111111111111111111", "positions_angstrom": [[1.98, 3.914, 8.022], [7.871, 2.614, 8.14], [5.545, 5.747, 6.644], [5.284, 8.235, 10.513], [4.013, 0.08, 6.064], [0.158, -0.102, 11.727], [2.948, 7.607, 11.629], [0.904, 5.232, 11.773], [9.98, 6.447, 5.262], [8.113, 2.688, 12.901], [4.756, 4.007, 8.411], [10.154, 0.958, 12.839], [0.583, 4.335, 8.751], [7.296, 9.683, 9.535], [4.056, 8.805, 11.39], [0.914, 9.46, 9.001], [7.845, 2.907, 6.525], [10.214, 4.314, 12.418], [2.066, 0.003, 9.603], [8.814, 4.104, 6.003], [8.344, 1.584, 5.689], [6.611, 7.559, 8.321], [1.002, 4.284, 5.608], [5.262, 9.753, 6.68], [1.362, 9.98, 6.487], [8.335, 0.04, 6.212], [10.143, 5.045, 6.102], [1.746, 7.881, 12.71], [5.351, 8.254, 6.056], [0.549, 5.191, 16.335], [1.092, 9.319, 12.445], [2.798, 0.661, 8.315], [7.77, 5.351, 12.818], [7.993, -0.074, 10.76], [9.63, 5.154, 15.533], [9.176, 7.733, 5.9], [5.084, 4.227, 6.842], [10.095, 8.07, 7.197], [2.203, 3.553, 6.434], [0.196, 9.522, 7.552], [6.27, 3.27, 6.274], [4.989, 9.603, 8.267], [8.888, 1.483, 13.684], [9.394, 0.018, 7.467], [8.566, 1.356, 10.287], [3.954, 3.974, 9.796], [2.123, 1.965, 6.129], [3.911, 5.477, 11.67], [9.35, 9.623, 11.177], [6.961, 0.089, 11.972], [6.756, 10.362, 6.551], [8.835, 9.25, 5.283], [4.86, 6.229, 12.732], [4.546, 9.253, 12.84], [10.26, 2.956, 8.924], [2.582, 0.539, 6.716], [6.294, 7.138, 6.773], [3.251, 9.904, 10.522], [7.734, 7.048, 6.092], [3.516, 5.579, 10.07], [8.36, 3.9, 10.568], [8.587, 4.103, 12.184], [4.916, 4.167, 11.215], [2.436, 4.989, 12.32], [1.077, 0.759, 10.688], [10.331, 5.324, 7.705], [3.029, 2.751, 10.165], [0.765, 5.101, 10.168], [8.749, 2.724, 9.484], [2.347, 2.656, 14.434], [3.7, 4.014, 6.025], [6.027, 8.77, 9.192], [8.008, 0.303, 14.4], [1.736, 6.41, 21.84], [5.234, -0.273, 23.367], [-0.014, 0.04, 21.541], [5.233, 2.534, 23.305], [2.329, 8.412, 16.987], [8.737, 1.16, 21.834], [3.497, 2.114, 19.162], [6.8, 5.099, 18.306], [1.734, -0.273, 23.362], [3.313, 5.314, 19.296], [3.602, 5.874, 17.435], [5.237, 7.787, 23.313], [5.237, 6.411, 21.844], [9.613, 2.292, 14.901], [7.002, 5.141, 15.687], [3.487, 9.076, 22.939], [4.628, 3.338, 15.784], [-0.012, 9.078, 22.937], [4.581, 3.803, 18.722], [3.485, 0.042, 21.547], [8.736, 4.975, 23.364], [5.231, 4.974, 23.367], [6.99, 7.819, 21.362], [0.864, 9.708, 16.868], [-0.014, 5.294, 21.545], [6.729, 7.364, 19.213], [8.689, 6.709, 19.668], [1.734, 4.974, 23.36], [3.485, 5.294, 21.544], [1.732, 2.534, 23.3], [6.985, 5.295, 21.552], [5.234, 1.202, 19.716], [3.479, 2.564, 21.35], [-0.017, 3.823, 22.929], [0.115, 9.163, 18.619], [-0.015, 7.814, 21.359], [9.1, 3.993, 18.536], [0.18, 2.537, 19.024], [3.482, 3.824, 22.931], [5.234, 1.16, 21.838], [8.808, 1.758, 19.694], [1.716, 1.253, 19.683], [6.987, 9.077, 22.943], [1.758, 6.518, 19.752], [1.734, 1.159, 21.831], [8.447, 5.541, 17.178], [1.739, 7.785, 23.308], [8.734, 2.536, 23.303], [-0.019, 2.565, 21.346], [3.841, 1.605, 15.348], [7.943, 9.147, 16.078], [7.386, 3.136, 19.3], [5.107, 6.376, 19.775], [6.984, 2.568, 21.352], [6.986, 0.045, 21.553], [8.737, 7.786, 23.316], [5.891, 9.899, 15.871], [2.012, 0.455, 15.665], [6.984, 3.825, 22.936], [5.894, 0.243, 17.863], [0.051, 7.399, 19.257], [6.605, 2.27, 17.765], [8.74, -0.272, 23.364], [5.261, 4.773, 16.854], [2.01, 3.728, 19.252], [7.749, 7.465, 17.27], [7.856, -0.114, 17.514], [0.811, 3.692, 16.943], [3.494, 7.818, 21.357], [5.165, 1.157, 13.993], [8.737, 6.413, 21.845], [1.765, 5.634, 15.443], [8.063, 2.412, 16.319], [9.61, 7.101, 14.174], [4.914, 6.426, 15.453], [7.128, 8.096, 14.196], [6.377, 6.212, 14.006], [3.996, 1.159, 17.386], [5.361, 2.531, 12.42], [9.922, 8.996, 15.721], [0.028, 6.192, 17.56], [0.894, 2.142, 15.671], [0.598, 6.757, 12.342], [2.51, 2.352, 12.235], [3.058, 7.072, 15.789], [5.85, 9.003, 18.795], [6.168, 9.958, 13.716], [2.294, 7.926, 14.19], [0.24, 1.248, 17.414]]}, "run_times": ["melt and quench of 2 cells with the learned potential PET-MAD, 64 runs (162 atoms): 2,588 to 4,811 s each on 4 vCPUs (AMD EPYC, Intel Xeon).", "r²SCAN relaxation, 127 runs (162 atoms): 123 to 1,212 s each on 16 vCPUs (AMD EPYC, Intel Xeon).", "HSE06 single point, 3 runs (162 atoms): 427 to 565 s each on 16 vCPUs (AMD EPYC)."]}